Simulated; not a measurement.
{"formula": "ZrTa4Mn5", "space_group": "P4/mmm", "property": "optical response and colour of a metal", "method": {"name": "r²SCAN", "program": "dft", "known_error": "In our tests on 21 metals, its reflectance near 633 nm missed the measured one by 4 percentage points in the median, but by 19 to 28 in copper, TiN and AuAl₂, and in an earlier test by 38 in VN."}, "notes": ["The spectrum is that of independent particles, without local fields or spin–orbit coupling. The free electrons' damping isn't calculated, but taken as 0.1 eV. The transitions between bands are smeared by 0.1 eV, and their lifetimes, which would smooth peaks and dips, are left out.", "A reflectance is a flat surface's at normal incidence, and the colour is that of its mirror reflection in daylight. They and ε are means over polarisations. The film is free-standing and has that mean ε, and the sunlight is AM1.5G. The sphere is far smaller than the wavelength, and a value for a range is a mean over photon energy.", "The lowest plasmon is taken as the first energy at which ε₁ rises through zero with an ε₂ under 2, or under 5 if that zero is sharp. The strongest peak of energy loss can lie far higher. Over 8 eV ε₁ often grazes zero, so the plasmon can be many eV wide, and another zero could have counted. Its energy hasn't been tested against measurement."], "structure": {"cell": {"a": 3.064, "c": 15.395}, "sites": [["Zr", "1a", 0, 0, 0], ["Ta", "2g", 0, 0, 0.203], ["Ta", "2g", 0, 0, 0.4011], ["Mn", "1d", 0.5, 0.5, 0.5], ["Mn", "2h", 0.5, 0.5, 0.1091], ["Mn", "2h", 0.5, 0.5, 0.3041]], "relaxed_in": "r²SCAN", "starting_structure": "a calculated one from the Alexandria database"}, "values": {"unscreened_plasma_energy_of_free_electrons_eV": 4.25, "least_unscreened_plasma_energy_over_polarisations_eV": 3.54, "polarisation_of_plasmon_and_onset": "across c", "lowest_plasmon_eV": 21.05, "interband_onset_eV": null, "reflectance_percent": {"450 nm": 60, "550 nm": 58, "633 nm": 58, "650 nm": 58}, "permittivity_at_633_nm": {"ε1": 18, "ε2": 35}, "interband_ε2": {"0.5 eV": 26, "0.75 eV": 14, "1 eV": 13, "1.25 eV": 14, "1.5 eV": 23, "2 eV": 34, "3 eV": 29, "5 eV": 15}, "colour_CIELAB": {"L*": 81, "a*": 0, "b*": -2, "C*": 2}, "sunlight_absorbed_by_an_opaque_piece_percent": 44, "daylight_through_a_10_nm_film_percent": 11, "width_of_hyperbolic_range_eV": 0.0, "absorption_of_a_small_sphere_in_water_um2_per_um3": {"400 to 700 nm": 7.0, "700 to 1350 nm": 2.8}, "mean_interband_ε2_from_800_to_2500_nm": 16}, "ground_state": {"method": "r²SCAN", "program": "dft", "energy_above_hull_meV_per_atom": 60, "magnetic_order": "none"}, "notes_on_the_results": {"notes": ["The free electrons' plasma energy is 4.25 eV (4.6 across c and 3.5 along c). The plasmon is given for light polarised across c, where the crystal conducts best. That polarisation's ε₁ first rises through zero at 0.81 eV, but with an ε₂ of 16 that is too damped to count as a plasmon. The lowest zero that is sharp, or has little loss, is the plasmon at 21.05 eV.", "Up to 8 eV, the mean ε₂ of the transitions between bands has a local peak of 35 at 2.5 eV. For light polarised across c, the ε₂ of the transitions between bands is already over 1 at 0.3 eV, the lowest energy that is looked at, so no onset is given. A clear window, in which it stays under 1 just above the plasmon, is looked for only where the plasmon lies under 5 eV.", "Between 0.5 and 5 eV, a small sphere of it in water absorbs with its most prominent peak at 0.84 eV, where its cross-section for each volume is 5.0 μm² per μm³ and ε is 2.5 + 16i for the polarisation that absorbs most. By 5 eV that cross-section has risen further, to 37. The sphere's plasmon needs ε₁ near −3.5 and a small ε₂.", "From 0.81 eV to 0.88 eV, ε₁ is negative for one polarisation and positive for another, and that is the widest of several such stretches. But to count as hyperbolic it has to be larger in size than ε₂ in both, and no such range is 0.05 eV wide. Within that stretch it comes nearest at 0.84 eV, where ε is 2.5 + 16i across c and −3.4 + 18i along c."]}, "run_times": {"this_property": ["r²SCAN single point with independent-particle optics (10 atoms, 392 k-points, 166 bands, k·p interpolation between the k-points): 2.0 min on 4 vCPUs (AMD EPYC)."]}}